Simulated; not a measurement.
{"formula": "ThPt2B2C", "space_group": "I4/mmm", "property": "relaxed structure and formation energy", "method": {"name": "r²SCAN", "program": "our DFT code", "known_error": "On alloys and other crystals with few anions or none in our tests, it missed measured formation enthalpies by 0.05 eV per atom and volumes by 1.5% on average. Its competing phases and elements may have used any of our builds. Put on one zero, their energies agreed within 0.13 meV per atom in nine of ten, but about one magnetic run in fifty ended in another state."}, "notes": ["A learned potential took the relaxation's first steps, and DFT finished it. No distortion of lower symmetry was looked for, except any that an order of spins or orbitals brings, so the crystal may be unstable against one.", "The values with spin–orbit coupling rest on a further run, with no atom moved. All the others leave it out. In our tests on ThN and ThTe, the coupling raised the formation energy by 0.01 eV per atom in our DFT code, but by 0.06 and 0.03 in VASP.", "The hull is built from a list of measured and predicted phases of these elements, in the same method. Most of those were relaxed by a learned potential and then loosely by DFT, which in a few left the potential's cell as it was.", "In our tests the cohesive energies of 22 transition metals missed by 0.4 eV per atom on average, and a compound carries its elements' errors in proportion.", "In our tests the cohesive energies of Th to Cm missed by up to 1 eV per atom.", "The states at the Fermi level are averaged over about 0.1 eV.", "Our list of phases has no other structure of this formula, so none was compared.", "Thorium has no stable isotope, so this crystal is radioactive."], "structure": {"cell": {"a": 3.826, "c": 10.919}, "sites": [["Th", "2a", 0, 0, 0], ["Pt", "4d", 0, 0.5, 0.25], ["B", "4e", 0, 0, 0.3635], ["C", "2b", 0, 0, 0.5]], "relaxed_in": "r²SCAN", "before_relaxation": {"source": "a calculated one from the Materials Project", "space_group": "I4/mmm", "cell": {"a": 3.847, "c": 10.922}, "sites": [["Th", "2a", 0, 0, 0], ["Pt", "4d", 0, 0.5, 0.25], ["B", "4e", 0, 0, 0.3632], ["C", "2b", 0, 0, 0.5]]}}, "values": {"formation_energy_eV_per_atom": -0.71, "energy_above_hull_meV_per_atom": 33, "cohesive_energy_eV_per_atom": 6.93, "band_gap_eV": 0.0, "states_at_fermi_level_per_eV_per_atom": 0.43, "unenhanced_sommerfeld_coefficient_mJ_per_K2_per_mol_of_atoms": 1.01, "density_g_per_cm3": 13.63, "volume_Å3_per_atom": 13.32, "magnetic_order": "none", "formation_energy_with_spin_orbit_eV_per_atom": -0.702, "band_gap_with_spin_orbit_eV": 0.0, "states_at_fermi_level_with_spin_orbit_per_eV_per_atom": 0.39, "dimensions_of_bonding": 3, "is_polar": false, "nearest_neighbours_Å": {"B–C": 1.49, "Pt–B": 2.28, "Th–C": 2.71}, "neighbours": {"Th": "4 C at 2.71 Å, 8 B at 3.09 Å, 8 Pt at 3.33 Å and 4 Th at 3.83 Å", "Pt": "4 B at 2.28 Å, 4 Pt at 2.71 Å and 4 Th at 3.33 Å [PtB₄ tetrahedron, angles 107 to 114°]", "B": "1 C at 1.49 Å, 4 Pt at 2.28 Å and 4 Th at 3.09 Å", "C": "2 B at 1.49 Å (180° apart) and 4 Th at 2.71 Å"}, "lowest_mixture_of_other_formulas": [{"formula": "ThPt3B", "space_group": "P4mm", "share_of_atoms": 0.385, "formation_energy_eV_per_atom": -0.999, "structure_is_by_analogy": true}, {"formula": "Th2PtB10", "space_group": "Pbam", "share_of_atoms": 0.333, "formation_energy_eV_per_atom": -0.618, "structure_is_by_analogy": true}, {"formula": "C", "share_of_atoms": 0.167}, {"formula": "ThPt2", "space_group": "I4/mmm", "share_of_atoms": 0.115, "formation_energy_eV_per_atom": -1.327, "structure_is_from": "the Materials Project"}], "energy_above_that_mixture_meV_per_atom": 33}, "measured": ["The measured superconducting critical temperature is 6.5 K, at the onset, by electrical resistance and magnetisation, on a polycrystal (Sarrao et al., Physica C: Superconductivity and its Applications, 1994).", "Measured: band gap 0 eV (a metal, no gap).", "Measured: band gap 0 eV (LuNi2B2C type, a metal, no gap)."], "notes_on_the_results": {"notes": ["Through its 4 C, Th shares edges with 4 Th, and corners with 4 Th (Th–C–Th 180°). That count leaves out Pt and B.", "The formation energy is relative to fcc Th, fcc Pt, α-rhombohedral B and graphite.", "The relaxed crystal is itself among the listed phases, one from the Materials Project, and the Materials Project or the COD lists a sample in its space group.", "No lower state came from starting with parallel or opposed spins."]}, "run_times": {"relaxation_and_ground_state": ["Our DFT code, r²SCAN single point, 10 runs: from 5 s (6 atoms, 392 k-points, light settings) to 16 s (12 atoms, 200 k-points, spin-polarised, light settings) on 4 vCPUs (AMD EPYC), summing to 93 s.", "Our DFT code, r²SCAN single point (12 atoms, 288 k-points, spin-polarised, light settings): 13 s on 16 vCPUs (AMD EPYC).", "Our DFT code, r²SCAN relaxation (6 atoms, 512 k-points, 5 steps): 15 s on 4 vCPUs (AMD EPYC).", "Our DFT code, r²SCAN relaxation (6 atoms, 1,125 k-points, 4 steps): 6 s on 16 vCPUs (AMD EPYC).", "Our DFT code, r²SCAN single point with band energies (6 atoms, 576 k-points, bands at 256 k-points): 12 s on 4 vCPUs (AMD EPYC).", "Our DFT code, r²SCAN single point with density of states (6 atoms, 243 k-points, 1,944-point k-mesh for the density of states): 10 s on 4 vCPUs (AMD EPYC).", "Our DFT code, r²SCAN+SOC single point with density of states (6 atoms, 243 k-points, 1,944-point k-mesh for the density of states): 12 s on 16 vCPUs (AMD EPYC).", "Together these used 17 vCPU-minutes."]}}